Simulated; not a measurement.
{"formula": "Ag5PS4Cl2", "space_group": "Amm2", "property": "spin–orbit splittings at the band edges", "method": {"name": "r²SCAN with spin–orbit coupling", "program": "dft", "known_error": "In our tests on 11 semiconductors with no atom heavier than tellurium, r²SCAN's split-off energies were typically 5% under the measured ones (in Carrier and Wei, arXiv:cond-mat/0403409), while its gaps are usually too narrow, and its spin splittings have had only one test against measurement (Sakano et al., arXiv:1205.3005)."}, "notes": ["The bands, and so the gap, were made self-consistent with spin–orbit coupling, with no atom moved.", "Coordinates of k are in the reciprocal axes of the conventional cell.", "The remaining notes are on the crystal's structure and ground state.", "r²SCAN puts Cu's and Ag's filled d levels too high, so such a compound's gap is typically 0.6 to 1.1 eV too narrow, and can close."], "values": {"r²SCAN_gap_without_the_coupling_eV": 1.83, "r²SCAN_gap_with_the_coupling_eV": 1.81, "valence_top_at": "zone-boundary point k = (0, 1, 0)", "conduction_bottom_at": "Γ", "valence_spin_splitting_meV": 0, "valence_spin_splitting_coefficient_α_eV_Å": 0.07, "conduction_spin_splitting_meV": 0, "conduction_spin_splitting_coefficient_α_eV_Å": "under 0.05"}, "measured": ["Measured: band gap 2.71 eV (powder, UV-vis-NIR diffuse reflectance).", "Measured: optical gap 2.71 eV (at room temperature, by diffuse reflectance)."], "structure": {"cell": {"a": 7.419, "b": 11.22, "c": 6.211}, "sites": [["Ag", "2a", 0, 0, 0], ["Ag", "8f", 0.2803, 0.1945, 0.4562], ["P", "2b", 0.5, 0, 0.0547], ["S", "4c", 0.272, 0, 0.2467], ["S", "4e", 0.5, 0.1463, 0.8524], ["Cl", "4d", 0, 0.1698, 0.7053]], "relaxed_in": "r²SCAN", "starting_structure": "a measured one from the Crystallography Open Database"}, "ground_state": {"method": "r²SCAN", "program": "dft", "energy_above_hull_meV_per_atom": 0, "magnetic_order": "none"}, "notes_on_the_results": {"notes": ["Without the coupling, neither edge is a threefold level that lies clear of the other bands, so no split-off energy is given.", "Spins at the valence edge: the band's two branches lie within 1 meV of each other. Near the zone-boundary point k = (0, 1, 0) they part by 2αk, with a linear coefficient α of 0.07 eV Å along [1 0 0], under 0.05 along [0 1 0], and next to nothing at right angles to both. The spins circle round the point at right angles to k, in Rashba's pattern. Their component along any one axis makes up at most 77% of their squared length, with each direction of k weighted by its splitting squared. Rashba's pattern makes up 92% of the spins' squared length, with the same weights.", "Spins at the conduction edge: the band's two branches lie within 1 meV of each other. Near Γ they have no splitting that is linear in k, or one with a coefficient under 0.05 eV Å. The fit gives about 0.028, which is too small to be resolved here."]}, "run_times": {"this_property": ["r²SCAN+SOC single point with band energies (12 atoms, 45 k-points, with a search for the band edges over many further k-points): 38 s on 16 vCPUs (AMD EPYC)."]}}